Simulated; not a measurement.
{"formula": "Zr3Pt2CuAl3", "space_group": "P-62m", "property": "electric field gradients and quadrupole couplings", "method": {"name": "r²SCAN", "program": "dft", "known_error": "These runs use's own PAW data, which differ from the ground state's."}, "notes": ["The gradients are for atoms at rest. Vzz is the tensor's principal value of largest size. A coupling is the size of eQVzz/h, for the isotope's tabulated quadrupole moment Q (Stone, IAEA, INDC(NDS)-0833, 2021).", "Spin–orbit coupling is left out, which can move the gradients at and beside Pt. In our tests it moved some heavy elements' by next to nothing, and Bi's in Bi₂Se₃ by over half.", "We haven't compared a gradient at Pt with measurement, so the known error doesn't cover it."], "caution": "Some of these results are doubtful; see the notes after them.", "structure": {"cell": {"a": 6.94, "c": 3.75}, "sites": [["Zr", "3f", 0.4065, 0, 0], ["Pt", "2d", "1/3", "2/3", 0.5], ["Cu", "1a", 0, 0, 0], ["Al", "3g", 0.7575, 0, 0.5]], "relaxed_in": "r²SCAN", "starting_structure": "a calculated one from the Open Quantum Materials Database"}, "values": {"sites": {"Zr": {"Vzz_1e21_V_per_m2": 6.61, "asymmetry": 0.9, "isotope": "91Zr", "quadrupole_coupling_size_MHz": 28.1, "highest_NQR_line_MHz": 7.56}, "Pt": {"Vzz_1e21_V_per_m2": 17.8, "asymmetry": 0.0, "Vzz_axis": "along c"}, "Cu": {"Vzz_1e21_V_per_m2": 0.17, "asymmetry": 0.0, "isotope": "63Cu", "quadrupole_coupling_size_MHz": 0.883, "highest_NQR_line_MHz": 0.441}, "Al": {"Vzz_1e21_V_per_m2": -1.05, "asymmetry": 0.09, "isotope": "27Al", "quadrupole_coupling_size_MHz": 3.73, "highest_NQR_line_MHz": 1.12}}}, "ground_state": {"method": "r²SCAN", "program": "dft", "energy_above_hull_meV_per_atom": 38, "magnetic_order": "none"}, "notes_on_the_results": {"notes": ["By Löwdin's projections in the DFT code, Pt's d orbitals hold 8.89 electrons, and dxy + dx²−y² − (dxz + dyz)/2 − dz² is 0.00, with z along the axis of Vzz. These counts move charge from anions to cations, so they compare only between sites with like neighbours, and to about 0.03 electron. A positive imbalance makes Vzz more positive, but uneven p orbitals, which aren't counted, often outweigh it.", "The gradient at Pt is what is left of large parts that cancel.", "At Zr, Cu and Al, a coarser mesh of k-points may change the gradient by up to a quarter, or by 0.04 × 10²¹ V/m² where it is small.", "Where the asymmetry is near 1, Vzz's sign and axis say little."]}, "run_times": {"this_property": ["r²SCAN single point with electric field gradients (9 atoms, 3,168 k-points): 2.0 min on 4 vCPUs (Intel Xeon).", "r²SCAN single point with electric field gradients on a coarser k-mesh as a check (9 atoms, 1,377 k-points): 1.9 min on 4 vCPUs (Intel Xeon).", "r²SCAN single point (9 atoms, 637 k-points): 22 s on 4 vCPUs (AMD EPYC).", "Together these used 17 vCPU-minutes."]}}